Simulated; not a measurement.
{"formula": "CuP10", "space_group": "P-1", "property": "Seebeck coefficient against doping and temperature", "of": {"carriers": "electrons"}, "method": {"name": "Boltzmann equation at a constant relaxation time, on HSE06's bands with spin–orbit coupling, as our own script fitted them to its levels and r²SCAN's", "program": "The DFT code and BoltzTraP2 26.3.1", "known_error": "In our only tests with gaps over 1 eV in r²SCAN, on three oxides and TiCoSb, whose gaps reach 2.2 eV, it fell short of all 14 measured coefficients, typically by a third. Our checks add no k-points between the lines that a note describes, so a value can occasionally be off by several times what they show, above all where many bands cross near an edge, as in a supercell."}, "notes": ["Each mass is that of one parabolic band with as many electrons and the same conductivity or Seebeck coefficient.", "The values without an axis are for grains of all orientations side by side. In so low a symmetry the axes are the conductivity's principal ones, which are found anew at each doping and temperature.", "While one sign of carrier conducts, the coefficient depends on how the relaxation time changes with energy, and not on its length. The second set of values has scattering in proportion to the density of states, which in doped crystals missed measurements by more, nearly always falling short, and sometimes had the wrong sign.", "The highest power factor is sought among the dopings of 10¹⁷ to 10²¹ per cm³ that give the coefficient the carriers' own sign, and leave the Fermi level within 0.5 eV of the gap.", "Doping only moves the Fermi level in the static crystal's bands, which is crude at 10²¹ per cm³. Phonon drag and polarons are left out, and whether the crystal can be so doped or so heated isn't calculated.", "The remaining notes are on the crystal's structure and ground state.", "The gap in r²SCAN+rVV10 is typically 20 to 30% too narrow, by our tests."], "values": {"net_doping_per_cm3": [1e+18, 1e+19, 1e+20, 1e+21], "seebeck_coefficient_microvolt_per_K": {"300 K": [-542, -345, -159, -35], "600 K": [-623, -425, -231, -69], "900 K": [-672, -474, -278, -101]}, "seebeck_coefficient_with_scattering_by_density_of_states_microvolt_per_K": {"300 K": [-489, -293, -114, 3], "600 K": [-572, -374, -181, -16], "900 K": [-619, -421, -225, -44]}, "seebeck_coefficient_by_axis_microvolt_per_K": {"best conducting": {"300 K": [-552, -355, -170, -31], "600 K": [-633, -435, -240, -66], "900 K": [-678, -479, -283, -100]}, "second": {"300 K": [-531, -334, -144, -34], "600 K": [-603, -405, -210, -61], "900 K": [-654, -456, -261, -93]}, "third": {"300 K": [-532, -335, -149, -51], "600 K": [-622, -425, -233, -87], "900 K": [-680, -482, -287, -118]}}, "conductivity_over_relaxation_time_1e18_per_ohm_m_s": {"300 K": [0.048, 0.48, 4.6, 26], "600 K": [0.038, 0.38, 3.6, 23], "900 K": [0.029, 0.29, 2.8, 19]}, "conductivity_over_relaxation_time_by_axis_1e18_per_ohm_m_s": {"best conducting": {"300 K": [0.075, 0.75, 7.4, 50], "600 K": [0.064, 0.64, 6.2, 43], "900 K": [0.051, 0.51, 4.9, 36]}, "second": {"300 K": [0.046, 0.46, 4.1, 16], "600 K": [0.032, 0.31, 2.9, 15], "900 K": [0.022, 0.22, 2.1, 13]}, "third": {"300 K": [0.024, 0.24, 2.2, 11], "600 K": [0.018, 0.18, 1.7, 11], "900 K": [0.014, 0.14, 1.3, 9.9]}}, "undoped_seebeck_coefficient_microvolt_per_K": {"900 K": -288}, "undoped_seebeck_coefficient_with_scattering_by_density_of_states_microvolt_per_K": {"900 K": -430}, "undoped_seebeck_coefficient_by_axis_microvolt_per_K": {"best conducting": {"900 K": -198}, "second": {"900 K": -224}, "third": {"900 K": -913}}, "undoped_conductivity_over_relaxation_time_1e18_per_ohm_m_s": {"900 K": 0.00042}, "undoped_conductivity_over_relaxation_time_by_axis_1e18_per_ohm_m_s": {"best conducting": {"900 K": 0.00076}, "second": {"900 K": 0.00036}, "third": {"900 K": 0.00015}}, "undoped_carriers_of_each_sign_per_cm3": {"900 K": 9300000000000000.0}, "fermi_level_above_the_conduction_band_bottom_eV": {"300 K": [-0.1, -0.04, 0.04, 0.2], "600 K": [-0.26, -0.14, -0.01, 0.18], "900 K": [-0.44, -0.27, -0.08, 0.15]}, "conductivity_mass_in_electron_masses": {"300 K": [0.58, 0.58, 0.62, 1.1], "600 K": [0.74, 0.75, 0.79, 1.2], "900 K": [0.97, 0.98, 1.0, 1.5]}, "seebeck_mass_in_electron_masses": {"300 K": [1.5, 1.5, 1.4, 1.2], "600 K": [1.4, 1.4, 1.3, 1.2], "900 K": [1.3, 1.3, 1.3, 1.2]}, "highest_power_factor_over_relaxation_time_1e10_W_per_m_K2_s": {"300 K": 12, "600 K": 21, "900 K": 27}, "doping_at_that_power_factor_per_cm3": {"300 K": 1e+20, "600 K": 2e+20, "900 K": 3e+20}, "seebeck_coefficient_at_that_power_factor_microvolt_per_K": {"300 K": -159, "600 K": -176, "900 K": -181}, "gap_of_these_bands_eV": 1.67}, "structure": {"cell": {"a": 7.114, "b": 11.495, "c": 11.83, "alpha": 68.08, "beta": 83.5, "gamma": 84.02}, "sites": [["Cu", "2i", 0.2294, 0.1176, 0.468], ["Cu", "2i", 0.2262, 0.823, 0.7524], ["P", "2i", 0.0542, 0.3203, 0.9201], ["P", "2i", 0.0547, 0.5482, 0.6916], ["P", "2i", 0.0619, 0.8305, 0.462], ["P", "2i", 0.0672, 0.1018, 0.2005], ["P", "2i", 0.1626, 0.8968, 0.2638], ["P", "2i", 0.1672, 0.6307, 0.5004], ["P", "2i", 0.1725, 0.1276, 0.0086], ["P", "2i", 0.1848, 0.355, 0.7338], ["P", "2i", 0.2258, 0.4393, 0.9776], ["P", "2i", 0.2491, 0.2044, 0.259], ["P", "2i", 0.2504, 0.9054, 0.5453], ["P", "2i", 0.239, 0.6117, 0.795], ["P", "2i", 0.4796, 0.4271, 0.2918], ["P", "2i", 0.4892, 0.6497, 0.0567], ["P", "2i", 0.4766, 0.9063, 0.2677], ["P", "2i", 0.4881, 0.1594, 0.5327], ["P", "2i", 0.4794, 0.6381, 0.5127], ["P", "2i", 0.4849, 0.1471, 0.0131], ["P", "2i", 0.4925, 0.8862, 0.7923], ["P", "2i", 0.5002, 0.6278, 0.2487]], "relaxed_in": "r²SCAN+rVV10", "starting_structure": "a calculated one from the Materials Project"}, "ground_state": {"method": "r²SCAN+rVV10", "program": "dft", "energy_above_hull_meV_per_atom": 0, "magnetic_order": "none"}, "notes_on_the_results": {"notes": ["The bands are r²SCAN's, corrected by a fit to HSE06's own levels at 36 k-points. Near the edges the fit misses a point that is left out of it by about 5 meV, on average.", "The bands have a gap of 1.67 eV, against a gap of 1.16 eV in r²SCAN with spin–orbit coupling.", "Within 0.3 eV of their bottom, the conduction bands have minima at a point near k = (0.35, 0.14, −0.36) (2 valleys), at a point near k = (0.32, −0.42, 0.06) (2 valleys), at a point near k = (0.28, 0.36, −0.11) (2 valleys, 0.17 eV higher) and at a point near k = (0.25, −0.11, 0.25) (2 valleys, 0.30 eV higher). Here k is in the reciprocal axes of the conventional cell. Valleys with a barrier of under 15 meV between them count as one. Where two bands cross, the interpolation can make the crossing look like a valley.", "The sums count the calculated bands' states within 1.2 eV of the band edges, with BoltzTraP2's limit on the Fermi function's argument (fd._FD_XMAX) set to 60. For the second set, our script finds the mean squared velocity at each energy in bins of 0.005 meV, on up to eight randomly shifted k-meshes.", "BoltzTraP2 interpolated the bands from 1,204 k-points that symmetry leaves distinct, and misses further points near the edges by about 2 meV. The crystal's lattice planes lie up to 10.9 Å apart, so each k-point near a band edge was put on a line of 12 across the zone, at right angles to those planes. As a check, the sums were repeated with lines of half as many, and with a Fourier series that is smoother from one line to the next, each time with other random shifts. That changes the given tables of Seebeck coefficients and conductivities by 4% or less, with a coefficient's size taken as at least 86 μV/K and at most 500.", "The undoped values hang on the gap, and the coefficient above all on the assumption that electrons and holes have the same relaxation time. At 900 K they hold only for a perfect crystal, since a real one's defects can outnumber so few carriers. At 300 and 600 K so few carriers cross the gap that they aren't given."]}, "run_times": {"this_property": ["r²SCAN single point, 2 runs (44 atoms): 15 s (12 k-points) and 27 s (54 k-points) on 16 vCPUs (AMD EPYC).", "r²SCAN single point with band energies, 3 runs (44 atoms, 12 k-points): from 28 s (bands at 45 k-points) to 51 s (bands at 84 k-points) on 16 vCPUs (AMD EPYC), summing to 1.9 min.", "r²SCAN+SOC single point with band energies, 15 runs (44 atoms, 12 k-points): from 27 s (bands at 6 k-points) to 3.9 min (bands at 44 k-points) on 16 vCPUs (Intel Xeon), summing to 34 min.", "Gaussian-process model of a hybrid's correction to the bands, 3 runs: 6 to 7 s each on 4 vCPUs (Intel Xeon), summing to 19 s.", "HSE06+SOC single point with band energies, 5 runs (44 atoms, 8 k-points, bands at 6 k-points, light settings): 14 to 28 min each on 8 vCPUs (Intel Xeon), summing to 1.8 h.", "r²SCAN+SOC single point with band energies, 14 runs (44 atoms, 12 k-points): from 2.0 min to 5.7 min (both of those: bands at 52 k-points) on 16 vCPUs (Intel Xeon), summing to 48 min.", "BoltzTraP2, band interpolation and Boltzmann transport, 3 runs (44 atoms, 24 bands): from 14 s to 21 s (both of those: 1,204 irreducible k-points) on 4 vCPUs, summing to 51 s.", "BoltzTraP2, band interpolation and search for valleys (44 atoms, 24 bands, 486 irreducible k-points): 4 s on 4 vCPUs (AMD EPYC).", "Together these used 37 vCPU-hours."]}}